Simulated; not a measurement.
{"stack": "amorphous Al₂O₃ between TiN(001) electrodes", "model": "The clean cell has 300 atoms and an area of 116 Å², with sides of 10.8 and 10.8 Å. It repeats the electrode and the oxide with no vacuum, so it's a shorted capacitor with two interfaces, whose outer planes of metal are 17.5 Å apart. The electrode is 5 atomic planes of rock-salt TiN(001). It has r²SCAN's lattice. The oxide has its exact formula, with no further oxygen for the electrode. So thin a glass lies partly in layers along the electrodes. In r²SCAN this glass's bands lie about 0.6 eV lower in its middle than near its faces, which a charged defect feels, and which the given edges average out. The learned potential PET-MAD melted the oxide and cooled it over 19 ps to its bulk's density, with springs that kept the electrode whole and the layers from mixing. r²SCAN took one of 3 such stacks, in which less space charge was frozen than in the lowest, tried 14 local disturbances on it (none of the last round lowered it by over 0.06 eV), and relaxed its atoms and period. It is one model, and a real interface has many structures. A barrier comes from a straight line through the oxide's inner potentials, extended towards the metal, though in a glass they can bend. ", "method": "Plane-wave PAW DFT, with waves that fade out about a cutoff of 510 eV and end at 561, a shifted 2×2×1 k-mesh and 0.2 eV of Gaussian smearing, extrapolated to none. The meta-GGA r²SCAN relaxed all the atoms. The screened hybrid HSE06, the meta-GGA LAK and the GGA PBEsol are single points on its structures. Each functional's last run had a search for lower electronic states, and a free spin unless a note says otherwise. A hybrid gives the oxide the widest gap of these, and is the least suited to the metal. The edges of amorphous Al₂O₃ are the mean highest filled and lowest empty levels of 6 bulk cells of about 110 atoms. They lie in its bands' tails, lack spin–orbit coupling, and in HSE06 scatter by 0.16 and 0.10 eV. Learned potentials quenched those cells, which were picked from more for a low energy and a wide gap, and DFT relaxed them. The edges are lined up by the potential at the oxide's inner atoms, and followed along its slope to 2 Å from the metal's outer plane.", "known_errors": "Against 10 measured barriers for electrons, in stacks with stoichiometric interfaces, HSE06 was 1.34 eV off on average (42% of their size), mostly too low. That failed our check, as it did no better between like cases than predicting no change. Against 8 measured barriers for electrons, in stacks with oxidised interfaces, HSE06 was 0.80 eV off on average (25% of their size), mostly too low. That failed our check, as it did no better between like cases than predicting no change. A defect's shift of the barrier had the measured sign in 9 of 9 cases in HSE06, as a median over sites, though 7 of those medians were under 0.1 eV. No formation energy or size of a shift was checked.", "barriers_from_the_fermi_level_eV": {"interface 1": {"holes": {"HSE06": 4.95, "LAK": 4.2, "r²SCAN": 4.07, "PBEsol": 3.58}}, "interface 2": {"electrons": {"HSE06": 0.95, "LAK": 0.75, "r²SCAN": 0.77, "PBEsol": 0.45}, "holes": {"HSE06": 4.49, "LAK": 3.73, "r²SCAN": 3.6, "PBEsol": 3.17}}}, "rise_of_an_electron's_energy_towards_interface_2_eV_per_nm": {"HSE06": {"amorphous Al₂O₃": 0.34}, "LAK": {"amorphous Al₂O₃": 0.35}, "r²SCAN": {"amorphous Al₂O₃": 0.34}, "PBEsol": {"amorphous Al₂O₃": 0.31}}, "bader_electrons_gained_by_the_electrode_per_nm2_of_interface": {"HSE06": 0.38, "LAK": 0.44, "r²SCAN": 0.47, "PBEsol": 0.5}, "states_at_the_fermi_level_per_eV_and_oxide_atom_by_distance_from_interface_1": {"HSE06": {"2 Å": 0.015, "4 Å": 0.0, "7 Å": 0.0, "9 Å": 0.0, "11 Å": 0.0, "13 Å": 0.0, "15 Å": 0.017}, "LAK": {"2 Å": 0.017, "4 Å": 0.0, "7 Å": 0.0, "9 Å": 0.0, "11 Å": 0.0, "13 Å": 0.0, "15 Å": 0.02}, "r²SCAN": {"2 Å": 0.018, "4 Å": 0.0, "7 Å": 0.0, "9 Å": 0.0, "11 Å": 0.0, "13 Å": 0.0, "15 Å": 0.021}, "PBEsol": {"2 Å": 0.022, "4 Å": 0.001, "7 Å": 0.0, "9 Å": 0.0, "11 Å": 0.0, "13 Å": 0.0, "15 Å": 0.025}}, "bonds_from_the_electrode_to_the_oxide_in_r²SCAN": {"interface 1": {"N–Al": {"per_nm2": 6.0, "mean_angstrom": 1.94}, "Ti–O": {"per_nm2": 11.2, "mean_angstrom": 2.24}}, "interface 2": {"N–Al": {"per_nm2": 6.0, "mean_angstrom": 2.03}, "Ti–O": {"per_nm2": 10.3, "mean_angstrom": 2.15}}}, "structure_in_r²SCAN": {"lattice_angstrom": [[10.79, 0.0, 0.0], [0.0, 10.79, 0.0], [0.071, -0.898, 25.976]], "atoms_angstrom": ["N 9.12 9.35 0.04", "N 9.95 5.19 -0.14", "N 7.48 6.91 0.08", "N 5.06 8.61 -0.17", "Ti 9.51 7.32 0.05", "Ti 7.12 8.98 0.14", "N 10.79 1.04 -0.04", "N 8.29 2.72 0.03", "N 5.81 4.39 -0.05", "N 3.31 6.07 -0.26", "N 0.83 7.70 0.02", "Ti 10.28 3.11 0.02", "Ti 7.82 4.77 -0.01", "Ti 5.50 6.50 0.06", "Ti 2.90 8.16 0.10", "N 6.67 0.22 0.05", "N 4.16 1.87 -0.14", "N 1.66 3.55 -0.11", "Ti 8.69 0.62 0.07", "Ti 6.30 2.31 -0.02", "Ti 3.83 3.96 -0.02", "Ti 1.21 5.70 0.03", "N 2.47 -0.62 -0.08", "Ti 4.64 -0.16 0.10", "Ti 2.07 1.44 0.09", "Ti 0.35 -1.09 0.12", "N 9.55 7.28 2.14", "N 7.06 8.95 2.13", "Ti 9.14 9.35 2.17", "N 10.38 3.14 2.08", "N 7.89 4.80 2.11", "N 5.41 6.46 2.11", "N 2.91 8.12 2.12", "Ti 9.95 5.20 2.09", "Ti 7.47 6.87 2.15", "Ti 4.99 8.54 2.10", "N 8.73 0.65 2.15", "N 6.23 2.31 2.08", "N 3.74 3.97 2.04", "N 1.25 5.63 2.07", "Ti 10.79 1.08 2.11", "Ti 8.31 2.73 2.13", "Ti 5.82 4.39 2.10", "Ti 3.33 6.04 2.01", "Ti 0.85 7.69 2.12", "N 4.57 -0.17 2.12", "N 2.08 1.48 2.10", "Ti 6.65 0.25 2.15", "Ti 4.15 1.90 2.06", "Ti 1.66 3.56 2.05", "N 0.42 -1.01 2.15", "Ti 2.50 -0.60 2.09", "N 9.13 9.37 4.28", "N 9.97 5.21 4.20", "N 7.48 6.88 4.25", "N 4.99 8.54 4.20", "Ti 9.56 7.28 4.26", "Ti 7.06 8.95 4.26", "N 10.79 1.07 4.22", "N 8.31 2.73 4.22", "N 5.81 4.39 4.20", "N 3.32 6.04 4.20", "N 0.83 7.70 4.25", "Ti 10.38 3.15 4.20", "Ti 7.89 4.80 4.23", "Ti 5.38 6.46 4.21", "Ti 2.91 8.12 4.21", "N 6.65 0.24 4.25", "N 4.16 1.90 4.20", "N 1.66 3.56 4.19", "Ti 8.73 0.66 4.26", "Ti 6.23 2.32 4.23", "Ti 3.74 3.97 4.19", "Ti 1.26 5.63 4.21", "N 2.50 -0.59 4.21", "Ti 4.56 -0.17 4.21", "Ti 2.08 1.48 4.19", "Ti 0.43 -1.02 4.24", "N 9.55 7.29 6.37", "N 7.06 8.95 6.34", "Ti 9.14 9.36 6.38", "N 10.39 3.15 6.34", "N 7.89 4.80 6.33", "N 5.39 6.46 6.31", "N 2.91 8.12 6.33", "Ti 9.99 5.23 6.32", "Ti 7.48 6.89 6.36", "Ti 4.98 8.53 6.32", "N 8.72 0.65 6.37", "N 6.23 2.31 6.30", "N 3.73 3.97 6.29", "N 1.25 5.63 6.32", "Ti 10.80 1.07 6.34", "Ti 8.31 2.72 6.33", "Ti 5.79 4.38 6.30", "Ti 3.32 6.03 6.37", "Ti 0.83 7.69 6.37", "N 4.56 -0.18 6.31", "N 2.08 1.48 6.30", "Ti 6.65 0.22 6.35", "Ti 4.15 1.91 6.33", "Ti 1.67 3.57 6.33", "N 0.42 -1.01 6.35", "Ti 2.49 -0.59 6.33", "N 9.14 9.35 8.59", "N 9.96 5.24 8.41", "N 7.47 6.87 8.61", "N 4.98 8.53 8.44", "Ti 9.56 7.23 8.38", "Ti 6.98 8.94 8.37", "N 10.80 1.07 8.50", "N 8.31 2.73 8.50", "N 5.83 4.38 8.43", "N 3.36 6.03 8.59", "N 0.82 7.69 8.66", "Ti 10.30 3.18 8.43", "Ti 7.90 4.75 8.35", "Ti 5.40 6.45 8.34", "Ti 2.95 8.18 8.41", "N 6.64 0.23 8.54", "N 4.16 1.90 8.50", "N 1.65 3.57 8.50", "Ti 8.81 0.72 8.41", "Ti 6.30 2.39 8.32", "Ti 3.81 3.96 8.32", "Ti 1.22 5.66 8.36", "N 2.48 -0.59 8.48", "Ti 4.49 -0.24 8.34", "Ti 2.01 1.42 8.33", "Ti 0.47 -1.01 8.38", "O 2.05 12.40 13.85", "Al -1.87 13.63 19.35", "Al 6.44 10.09 16.24", "Al 3.78 9.38 11.37", "Al 4.42 0.88 23.79", "O 9.16 8.20 22.00", "Al 6.81 13.05 17.42", "O 3.53 3.89 10.45", "O 5.57 3.70 21.98", "O 0.82 6.95 22.23", "Al 9.79 4.49 23.85", "O 4.35 12.69 12.24", "Al 4.20 8.02 17.53", "Al 0.22 5.28 19.08", "O 1.67 3.44 12.24", "Al -2.01 9.89 17.77", "O -4.83 4.58 12.57", "O 3.83 11.53 18.39", "O 8.39 10.68 16.15", "O 6.63 10.84 12.20", "O 5.18 6.54 17.24", "O -0.67 2.95 14.16", "Al 2.09 0.55 18.68", "O -0.72 3.77 18.38", "Al 12.62 5.89 12.56", "O -4.01 9.41 14.52", "O -0.78 12.74 20.42", "O 4.91 9.08 16.29", "Al 6.19 5.45 18.22", "O 7.99 0.37 21.58", "Al 4.32 0.74 20.21", "O 7.27 7.10 12.37", "O 8.88 0.64 13.85", "O 5.19 7.00 14.29", "Al 5.53 11.74 13.22", "Al 1.23 11.03 11.18", "O 4.65 -0.05 10.47", "O 2.68 11.26 15.97", "Al 5.70 3.68 20.16", "Al 8.92 11.98 12.12", "Al 7.21 6.81 10.51", "O 9.67 4.09 22.07", "Al 7.93 4.72 16.18", "Al 12.44 5.42 21.93", "Al 0.60 2.29 13.14", "O 9.66 6.29 24.01", "Al 3.78 13.89 22.03", "O 7.97 4.05 23.99", "O 4.50 10.70 14.12", "O 9.27 9.96 19.52", "O 11.75 7.51 12.67", "Al 0.97 10.88 16.15", "Al 0.74 8.40 18.11", "O 0.91 4.48 20.60", "O 6.40 2.16 14.07", "O 5.36 7.56 21.88", "O 1.99 0.36 23.86", "O 1.48 5.03 14.04", "Al 1.64 3.51 10.43", "O 9.76 5.45 12.84", "O 6.84 8.83 23.33", "O 1.53 12.99 18.41", "O 13.27 11.02 20.28", "Al 5.71 3.71 14.07", "Al 0.92 7.77 10.70", "O 7.54 7.99 20.18", "Al 9.09 1.68 15.28", "O 2.98 8.77 14.35", "O -0.22 1.43 16.36", "Al 4.78 8.82 14.38", "O 3.74 3.32 20.10", "Al 5.34 6.45 12.53", "O 3.23 4.83 22.45", "Al 9.18 7.27 12.75", "O 7.49 5.91 22.07", "O 3.21 16.46 15.94", "Al 9.66 11.04 20.93", "O 0.48 8.32 19.87", "O 8.97 -0.22 24.02", "Al 4.13 1.90 10.43", "Al 0.35 2.88 17.27", "Al 6.99 11.57 20.20", "O 5.40 6.41 10.63", "O 10.73 1.13 12.04", "Al -4.48 8.89 19.36", "O 4.76 -2.69 19.20", "O -3.04 5.72 17.56", "Al -1.42 4.35 11.45", "Al -1.36 8.01 20.24", "O 9.67 7.49 10.88", "O 10.68 2.02 23.93", "O 11.30 -1.81 24.00", "O 1.73 2.32 22.04", "Al 6.61 4.67 23.07", "O 5.73 1.91 20.08", "O 3.57 2.65 23.85", "Al 3.73 5.63 23.92", "O 2.45 7.82 17.64", "O 2.48 10.30 12.23", "O 2.78 6.73 20.69", "Al 7.41 -0.20 23.28", "Al 6.83 14.43 11.32", "O 7.22 8.80 10.52", "O 3.91 3.66 14.28", "O 6.10 2.23 10.48", "Al 0.20 13.85 21.48", "O 8.52 11.13 10.60", "O 2.82 8.11 10.56", "Al 5.07 -2.63 23.60", "Al 3.11 13.58 13.00", "O 9.87 8.61 17.24", "Al -2.14 5.12 21.05", "Al 4.50 6.84 20.52", "Al 2.62 4.09 15.47", "O 5.47 5.51 19.82", "Al 10.73 10.92 23.88", "O 4.30 -1.01 23.90", "O 2.20 1.60 10.46", "O -1.38 5.46 15.54", "Al 2.85 3.49 18.59", "Al 2.46 9.20 23.90", "Al 1.31 8.29 14.26", "O 6.01 3.65 18.13", "O 5.80 11.81 16.63", "Al -2.19 9.69 14.35", "O 5.06 8.62 12.42", "O 0.88 7.17 15.55", "Al 9.14 9.32 10.58", "Al 12.81 11.17 21.98", "O 1.57 5.80 10.75", "Al 7.27 7.69 21.97", "O -2.92 5.00 10.63", "O 7.90 1.49 18.70", "O 5.48 5.71 23.94", "Al 3.54 5.88 10.51", "O 0.18 6.55 17.76", "Al -0.44 7.67 23.23", "O 3.57 6.01 12.33", "Al 2.68 -0.16 14.10", "Al 6.58 0.36 10.42", "Al 1.82 6.25 16.94", "Al -0.84 7.14 16.12", "Al 6.86 9.00 12.32", "O 11.75 4.42 23.57", "O 3.31 7.40 23.86", "O -1.49 7.97 14.58", "O 1.93 4.96 18.28", "Al 1.71 8.04 21.14", "O 6.21 0.97 23.83", "O 2.38 -1.47 22.10", "Al 12.42 2.65 23.91", "O -2.43 13.69 11.94", "O 10.96 10.83 22.03", "O 0.79 -0.81 14.66", "O -2.68 2.88 16.28", "O 8.73 9.17 12.54", "O 11.08 -1.18 10.61", "O 10.61 3.57 10.51", "Al 4.93 5.95 15.63", "O 3.99 1.11 21.98", "O 9.64 6.17 20.03", "Al -0.20 4.68 14.48", "O 7.06 9.43 17.84", "O 3.46 3.05 16.86", "Al 4.01 1.33 16.75", "O 5.76 -0.47 20.18", "O 6.26 4.74 15.39", "O 0.92 3.96 16.05", "O 11.86 10.20 17.80", "O 7.76 3.88 20.14"]}, "run_times": ["relaxation with r²SCAN (300 atoms): 76 s on 16 vCPUs (AMD EPYC).", "single point with r²SCAN (300 atoms): 666 s on 16 vCPUs (AMD EPYC).", "single point with HSE06 (300 atoms): 206 s on one H200.", "single point with LAK (300 atoms): 715 s on 16 vCPUs (AMD EPYC).", "single point with PBEsol (300 atoms): 400 s on 16 vCPUs (AMD EPYC)."]}